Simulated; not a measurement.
{"formula": "Ga3O3(PO4)", "space_group": "R3m", "property": "Pockels effect", "method": {"name": "r²SCAN perturbation theory for χ⁽²⁾, the Raman tensors, the Born charges and the vibrations at Γ, in a clamped cell at 0 K and at low optical frequency", "program": "The DFT code, with our own scripts for combining those by Veithen, Gonze and Ghosez's formula", "known_error": "In our tests on ten bulk crystals with gaps over 1.5 eV in r²SCAN, a main entry was typically 16% from the measured one and 0.6 to 1.3 times it, but three or four times off against films of AlN and GaN, and other entries were rougher."}, "notes": ["r is in Voigt's notation, with x along a and z along c. Symmetry gives the entries that aren't listed, and all change sign in the inverted crystal.", "Each largest value is over all polarisations of the light and directions of the field. The field's sense, which isn't given, is the one that makes r positive, and its parts' signs follow that.", "A field E changes the refractive index n by −n³rE/2.", "A direction in square brackets is a lattice vector's.", "The remaining notes are on the crystal's structure and ground state.", "The gap in r²SCAN is typically 20 to 30% too narrow, by our tests."], "structure": {"cell": {"a": 7.904, "c": 6.739}, "sites": [["Ga", "9b", 0.1299, 0.8701, 0], ["P", "3a", 0, 0, 0.5894], ["O", "3a", 0, 0, 0.8238], ["O", "9b", 0.207, 0.793, 0.772], ["O", "9b", 0.2265, 0.7735, 0.1965]], "relaxed_in": "r²SCAN", "starting_structure": "a measured one from the Crystallography Open Database"}, "values": {"largest_r_pm_per_V": 1.04, "largest_n3r_pm_per_V": 5.97, "largest_n3r_over_the_permittivity_along_the_field_pm_per_V": 0.69, "of_the_largest_r": {"light_polarised": "at θ = 61° from z and φ = −30° from x", "field": "at θ = 55° from z and φ = −30° from x", "electrons_part_pm_per_V": 0.13, "ions_part_pm_per_V": 0.91, "clamped_permittivity_along_the_field": 8.82, "vibrations_that_give_most": [{"frequency_cm-1": 345, "part_pm_per_V": 0.3, "kinetic_energy": "77% on O and 18% on Ga"}, {"frequency_cm-1": 1136, "part_pm_per_V": -0.18, "kinetic_energy": "65% on O and 35% on P"}, {"frequency_cm-1": 143, "part_pm_per_V": 0.16, "kinetic_energy": "60% on O, 28% on Ga and 12% on P"}]}, "of_the_largest_n3r_over_the_permittivity": {"light_polarised": "along [1 −1 1]", "field": "at θ = 41° from z and φ = −30° from x", "refractive_index": 1.789, "r_pm_per_V": 1.01, "electrons_part_pm_per_V": 0.12, "ions_part_pm_per_V": 0.89, "clamped_permittivity_along_the_field": 8.38, "vibrations_that_give_most": [{"frequency_cm-1": 345, "part_pm_per_V": 0.24, "kinetic_energy": "77% on O and 18% on Ga"}, {"frequency_cm-1": 365, "part_pm_per_V": 0.21, "kinetic_energy": "69% on O, 21% on Ga and 10% on P"}]}, "r_pm_per_V": {"r13": 0.69, "r51": 0.59, "r22": 0.46, "r33": 0.3}, "electrons_parts_pm_per_V": {"r13": 0.1, "r51": 0.1, "r22": 0.05, "r33": -0.11}, "ions_parts_pm_per_V": {"r13": 0.59, "r51": 0.49, "r22": 0.4, "r33": 0.4}, "refractive_indices_for_light_polarised": {"across c": 1.786, "along c": 1.801}}, "ground_state": {"method": "r²SCAN", "program": "dft", "energy_above_hull_meV_per_atom": 0, "magnetic_order": "none"}, "notes_on_the_results": {"notes": ["The electrons' response keeps r²SCAN's own gap, which is about 4.2 eV on its k-mesh, though a mesh can miss the band edges. The cell is clamped, as above its acoustic resonances, so the part that a piezoelectric strain adds is left out.", "The product n³r is largest for about the same light and field as r."]}, "run_times": {"this_property": ["r²SCAN DFPT Raman tensors and χ⁽²⁾ with their ground state (11 atoms, 3×3×3 k-mesh, 5×5×5 k-mesh for the density and further k-points of its own for the field's response): 29 s on 16 vCPUs (AMD EPYC).", "r²SCAN DFPT Γ-point phonons, permittivity and Born charges with their ground state (11 atoms, 100 k-points, 100-point k-mesh for the density and further k-points of its own for the field's response): 19 s on 16 vCPUs (AMD EPYC).", "Together these used 13 vCPU-minutes."]}}